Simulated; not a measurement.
{"property": "capture of carriers at a defect's level", "host": "wurtzite AlN", "formula": "AlN", "space_group": "P6_3mc", "defect": "Be on a site of Al next to Ti on a site of Al", "symbol": "Be_Al–Ti_Al", "level": "(-1/-2)", "series": ["Capture at the levels of Be_Al–Ti_Al in wurtzite AlN", "Capture at the (-1/-2) level of Be_Al in wurtzite AlN, alone and with a neighbouring defect", "Capture at the (-1/-2) level of Ti_Al in wurtzite AlN, alone and with a neighbouring defect"], "method": "Every value is calculated by DFT, and not measured, in our plane-wave PAW DFT code. Each is under its method's name: the screened hybrid HSE06; DD-r²SCAN, which is r²SCAN with a share of 1/ε∞ = 0.236 of unscreened exact exchange; the middle-range hybrid HISS; or plain r²SCAN, whose gap is too narrow. The cell has 160 sites, on r²SCAN's lattice, with one mean-value k-point and smooth cutoffs centred on 480 eV (HSE06 and HISS) and 510 eV (DD-r²SCAN and r²SCAN). Each charge's start came from a search of many sites, shapes and spins in r²SCAN and HSE06, on an earlier build. HSE06 relaxed those starts. To find two states that a downhill path joins, one charge's structure is then given the other charge and relaxed. Each method relaxed both states at those spins, and followed each along the line through the minima, with closed shells kept unpolarised. Lower electronic states were searched for at both minima's structures, and not at the other points. The points take a looser SCF tolerance than the default, which moved a test's energy by under 0.2 meV. Where the carrier leaves its orbital on the defect, the difference of the two curves is extended as a straight line. Levels have Kumagai and Oba's correction (Phys. Rev. B 89, 195205), and count from that method's own band edges. The ions beyond the cell are added, as a second vibration that a point charge displaces, to the relaxation energies, Huang–Rhys factors, light, barriers and cross-sections. Cross-sections follow Alkauskas, Yan and Van de Walle (Phys. Rev. B 90, 075202), on each method's anharmonic curves. All take HSE06's electron–phonon coupling with the bands within 26 meV of the edge, uncorrected for the cell's charge, and a point charge's Sommerfeld factor at HSE06's harmonic mean mass. That analysis is by our own code. There is no spin–orbit coupling, dispersion term, vibrational entropy or narrowing of the gap by vibrations.", "lab_check": {"result": "This kind missed most of the marks that were set before it was compared with measurements. Only its levels passed. The figures are HSE06's, mostly for Si, Ge and GaN, and no gate oxide or silicon nitride was checked.", "levels": "Passed in HSE06 and DD-r²SCAN, and missed in the other two. 55 of 57 were found, and missed by 0.13 eV on average (10% of the gap), and by up to 0.67. DD-r²SCAN's missed by 0.13, HISS's by 0.18 and r²SCAN's by 0.28. Differences within a host missed by 0.14 eV, which is 90% of their mean size, though those over 0.2 eV had the right sign in 93% of pairs. The only three in oxides (Ga₂O₃ and ZnO) were all about 0.4 eV too shallow (34 to 71% of their depth). HSE06's gaps of GaN and AlN are 8% too narrow, and the other hybrids' 5 to 16% too wide. Oxides' gaps may be further off.", "relaxation_energies": "Missed. 20 were too large by 0.17 eV on average (53% of the measured mean), as an offset and not a factor, and the other hybrids' were larger still. In GaN about 0.07 eV of that comes from how the measured ones are defined. Changes within a host were good to 28%, and those over 0.1 eV had the right sign in 96% of pairs. Ten phonon energies were 37% too low, largely as they leave out the ions beyond the cell.", "light": "Missed. All 16 energies were too low, by 0.45 eV on average (17%; DD-r²SCAN's missed by 12% and HISS's by 11%) and by up to 1.3 in ZnO, though changes over 0.2 eV within a host all had the right sign. Ten widths in GaN were within 11% on average, but their order was unreliable.", "cross_sections": "Missed badly. 30 of 44 got a value. The 16 that release under three times their relaxation energy were off by a median factor of 10, and by up to 10⁵. The other 14 were off by a median factor of about 6,000, and by up to 10¹⁰ or more, nearly all too low, as were all 7 at attractive centres.", "barriers": "Missed. The cross-sections' own had a value for only 11, which missed by 0.02 eV on average, or as much as their size. Of the 16 classical barriers on the curves, 8 were under 0.1 eV, and the rest were 0.12 to 2.3 eV. So a high barrier or a small cross-section here doesn't show that the real capture is slow."}, "known_error": "A random sample, of 69 levels of 25 defects, was repeated in HSE06 in a cell about twice as large, at one k-point. In gaps over 2 eV the levels moved by 0.3% of the gap on average, the relaxation energies by 1.5% of their mean and the barriers by 5% of theirs. In narrower gaps those were 1.3%, 7% and 27%, the last mostly in a few cases. Cross-sections typically moved under twofold, but at worst by over 10⁵ (in Ge). By the later, fuller set of those repeats, about one in nine distances between the minima, and one in seven Huang–Rhys factors, moved by 10% or more. Searching 26 crossings in all coordinates changed their barriers by about 20% of their mean, and lowered 5 by over 0.1 eV. In a small cell, VASP's HSE06 repeated 172 sums of the two relaxation energies to 0.3% of their mean in the wider gaps, and to 0.5% in the narrower. In one more it ended in another electronic state, and was 55% higher. A barrier that rests on an extended curve is rough. Searching 61 defects again, with three times the random moves, found a lower state at 7 of their 183 stable charges (4%).", "definitions": "Q is the mass-weighted distance along the straight line from the higher charge's minimum (x = 0) to the lower's (x = 1). A charge's relaxation energy is its energy at the other's structure above its own minimum. Its phonon energy is from the cell's curvature along Q about that minimum, and its Huang–Rhys factor counts the phonons in its relaxation. A barrier on the curves is the least classical energy at which the two states meet, with the carrier at its band's edge. Tunnelling or a crossing off the line can make a real activation energy far lower, and a repulsive centre's field adds to it. Marcus's is (released − λ)²/4λ, for the mean relaxation energy λ, where the two are within twofold. A capture is inverted if it releases more than the final charge's relaxation energy. Light's energies are vertical ones, between the level and that band's edge. They're given where they lie in the gap and both charges keep the carrier on the defect, and don't show that it glows. A width is at half height, for a Gaussian. It takes one vibration along the line for all those in the cell, and so is narrower than they would give wherever soft and stiff ones both take part. A cross-section is for direct capture by many phonons alone, into one final structure, and is the coefficient over √(3kT/m), with the density-of-states mass. It leaves out capture through excited or hydrogen-like states, other vibrations, Auger capture and light, so a real one can be far larger. The carrier is taken to be in its band, though many oxides trap holes by themselves. A host's atom between the sites, with an empty site beside it, has sometimes just swung aside by about 1 Å, with its bonds whole. A small v is a vacancy.", "notes_with_values_in_HSE06_unless_they_name_another_method": ["Some of these results are doubtful; see the notes after them."], "band_gap_eV": {"HSE06": 5.59, "DD-r²SCAN": 6.65, "HISS": 6.62, "r²SCAN": 4.91}, "level_above_valence_band_eV": {"HSE06": 5.54, "DD-r²SCAN": 5.99, "HISS": 5.94, "r²SCAN": 5.0}, "distance_between_the_minima_u½Å": {"HSE06": 1.01, "DD-r²SCAN": 1.01, "HISS": 1.02, "r²SCAN": 1.0}, "longest_move_of_an_atom_Å": {"HSE06": 0.1, "DD-r²SCAN": 0.11, "HISS": 0.11, "r²SCAN": 0.09}, "part_of_each_relaxation_energy_from_ions_beyond_the_cell_eV": 0.2, "states": [{"charge": -1, "net_spin_μB": 1, "structure_in_HSE06": "One Ti lies on a 4-fold site of Al, with 5 N at 1.91 to 2.74 Å. One Be lies on a 4-fold site of Al, with 4 N at 1.80 to 1.88 Å. Those two atoms are 2.86 Å apart.", "relaxation_energy_eV": {"HSE06": 0.77, "DD-r²SCAN": 0.84, "HISS": 0.88, "r²SCAN": 0.71}, "phonon_energy_meV": {"HSE06": 71, "DD-r²SCAN": 76, "HISS": 77, "r²SCAN": 67}, "Huang_Rhys_factor": {"HSE06": 9.8, "DD-r²SCAN": 10.0, "HISS": 11.0, "r²SCAN": 9.3}}, {"charge": -2, "net_spin_μB": 2, "structure_in_HSE06": "One Ti lies on a 4-fold site of Al, with 5 N at 2.03 to 2.70 Å. One Be lies on a 4-fold site of Al, with 4 N at 1.72 to 1.94 Å. Those two atoms are 2.84 Å apart.", "relaxation_energy_eV": {"HSE06": 0.72, "DD-r²SCAN": 0.8, "HISS": 0.85, "r²SCAN": 0.66}, "phonon_energy_meV": {"HSE06": 64, "DD-r²SCAN": 69, "HISS": 71, "r²SCAN": 62}, "Huang_Rhys_factor": {"HSE06": 9.8, "DD-r²SCAN": 10.0, "HISS": 11.0, "r²SCAN": 9.2}}], "electron_capture": {"reaction": "Be_Al–Ti_Al(-1) + e⁻ → Be_Al–Ti_Al(-2)", "centre": "repulsive", "energy_released_eV": {"HSE06": 0.05, "DD-r²SCAN": 0.66, "HISS": 0.68, "r²SCAN": -0.09}, "barrier_on_the_curves_eV": {"DD-r²SCAN": 0.01, "HISS": 0.01}, "Marcus's_barrier_eV": {"HSE06": 0.16, "DD-r²SCAN": 0.01, "HISS": 0.01, "r²SCAN": 0.22}, "absorbed_light_that_frees_the_carrier_eV": {"HSE06": 0.82, "DD-r²SCAN": 1.5, "HISS": 1.56, "r²SCAN": 0.62}, "doubts_on_the_cross_section": "With the coupling at Be_Al–Ti_Al(-1) instead, HSE06 gives 1e-18 cm².", "direct_multiphonon_cross_section_at_300_K_cm²": {"HSE06": 4e-21, "DD-r²SCAN": 8.2e-19, "HISS": 7.6e-19, "r²SCAN": 2.4e-22}, "its_range_among_the_hybrids_in_decades": 2.3, "in_HSE06": {"coupling_eV_per_u½Å": 0.011, "coupling_taken_at": "Be_Al–Ti_Al(-2)", "Sommerfeld_factor_at_300_K": 0.0077, "coefficient_at_300_K_cm³_per_s": 8.5e-14, "cross_section_cm²": {"150 K": 3.7e-22, "450 K": 1.9e-20}, "its_activation_energy_near_300_K_eV": 0.1}}, "hole_capture": {"reaction": "Be_Al–Ti_Al(-2) + h⁺ → Be_Al–Ti_Al(-1)", "centre": "attractive", "energy_released_eV": {"HSE06": 5.54, "DD-r²SCAN": 5.99, "HISS": 5.94, "r²SCAN": 5.0}, "barrier_rests_on_an_extended_curve_in": "HSE06, DD-r²SCAN, HISS and r²SCAN", "barrier_on_the_curves_eV": {"HSE06": "over 2.5", "DD-r²SCAN": "over 2.5", "HISS": "over 2.5", "r²SCAN": "over 2.5"}, "Marcus's_barrier_eV": {"HSE06": "over 2.5", "DD-r²SCAN": "over 2.5", "HISS": "over 2.5", "r²SCAN": "over 2.5"}, "emitted_light_eV": {"HSE06": 4.77, "DD-r²SCAN": 5.14, "HISS": 5.06, "r²SCAN": 4.29}, "its_width_at_0_K_eV": {"HSE06": 0.58, "DD-r²SCAN": 0.61, "HISS": 0.63, "r²SCAN": 0.56}, "doubts_on_the_cross_section": "In HSE06 the capture releases over three times its relaxation energy, where one vibration gives far too little, and other routes usually take over. An attractive centre often captures much faster through its hydrogen-like states.", "direct_multiphonon_cross_section_at_300_K_cm²": {"HSE06": "under 1e-24", "DD-r²SCAN": "under 1e-24", "HISS": "under 1e-24", "r²SCAN": "under 1e-24"}, "in_HSE06": {"coupling_eV_per_u½Å": 0.023, "coupling_taken_at": "Be_Al–Ti_Al(-1)", "Sommerfeld_factor_at_300_K": 32.0}}, "agreement_between_methods": {"the_level_lies": {"in the gap's upper half": "HSE06, DD-r²SCAN and HISS", "outside the gap": "r²SCAN"}, "the_lower_barrier_on_the_curves_is": {"the electron's": "HSE06, DD-r²SCAN, HISS and r²SCAN"}, "the_electron's_capture_is": {"not inverted": "HSE06, DD-r²SCAN, HISS and r²SCAN"}, "the_hole's_capture_is": {"inverted": "HSE06, DD-r²SCAN, HISS and r²SCAN"}, "range_of_λ_among_the_hybrids_as_percent_of_its_mean": 15}, "atoms_in_HSE06": {"orbital_that_takes_the_carrier": "By Löwdin's projections at x = 0.5 and one k-point, which can make like atoms differ, it has 80% on Ti1 (mostly d), and 1% on the half of the atoms that is furthest from the defect.", "bonds_and_near_distances_that_change_most_Å_from_-1_to_-2": ["N7–Ti1 2.140 → 2.288", "N3–Ti1 1.905 → 2.025", "N3–Be1 1.826 → 1.722", "N5–Ti1 2.012 → 2.070", "N6–Ti1 2.017 → 2.075", "N4–Be1 1.884 → 1.936"], "columns": "atom | place at x = 0, in Å from the defect's middle | move to x = 1, in Å | moments at x = 0 and 1, in μB | Bader charges likewise", "nearest_atoms": ["Ti1 | -0.77 0.44 1.12 | -0.04 0.03 -0.05 | 0.82 1.49 | 1.84 1.48", "Be1 | 0.77 -0.44 -1.12 | 0.03 -0.02 0.04 | 0.00 0.01 | 1.72 1.72", "N1 | 2.22 0.46 -1.70 | 0.02 0.01 -0.02 | 0.00 0.00 | -2.47 -2.48", "N2 | 0.72 -2.15 -1.70 | 0.00 -0.02 -0.02 | 0.00 0.00 | -2.47 -2.47", "N3 | 0.84 -0.49 0.70 | 0.07 -0.04 -0.07 | -0.01 0.03 | -2.25 -2.38", "N4 | -0.81 0.47 -1.62 | 0.00 0.00 -0.01 | 0.00 0.01 | -2.46 -2.46", "N5 | -2.52 -0.47 0.73 | -0.07 -0.06 -0.01 | 0.02 0.04 | -2.34 -2.41", "N6 | -0.85 2.42 0.73 | 0.01 0.09 -0.01 | 0.02 0.04 | -2.34 -2.41", "N7 | -0.83 0.48 3.26 | -0.02 0.01 0.10 | 0.03 0.04 | -2.36 -2.43"]}, "curves_in_HSE06": {"columns": "x | Q in u½Å | the cell's energy in eV above its own minimum, of Be_Al–Ti_Al(-1) | of Be_Al–Ti_Al(-2). Brackets mark a point that the curve leaves out, as one charge's electrons are changing their state there or before it, and a dash one that wasn't obtained.", "points": ["-1.91 | -1.94 | 2.614 | –", "-1.44 | -1.45 | 1.415 | –", "-0.96 | -0.98 | 0.615 | (1.820)", "-0.49 | -0.49 | 0.150 | 1.150", "0.00 | 0.00 | 0.000 | 0.521", "0.25 | 0.25 | 0.038 | 0.292", "0.50 | 0.51 | 0.147 | 0.129", "0.75 | 0.76 | 0.326 | 0.032", "1.00 | 1.01 | 0.569 | 0.000", "1.52 | 1.54 | 1.271 | 0.137", "2.10 | 2.12 | (2.308) | 0.594", "2.69 | 2.72 | – | 1.395", "3.32 | 3.36 | – | 2.597"]}, "host_crystal": {"primitive_cell_Å": ["3.1071 0.0000 0.0000", "-1.5536 2.6908 0.0000", "0.0000 0.0000 4.9789"], "supercell_matrix": [[-4, 0, 0], [1, -2, 2], [2, 5, 0]], "nearest_image_Å": 12.4, "means_over_directions_in_r²SCAN": {"optical_permittivity": 4.24, "static_permittivity": 8.23, "mean_longitudinal_optical_phonon_meV": 113}, "masses_of_one_band_and_valley_in_HSE06": {"electron": {"density_of_states": 0.3, "harmonic_mean": 0.3}, "hole": {"density_of_states": 1.6, "harmonic_mean": 0.64}}}, "notes_on_the_results": {"notes_with_values_in_HSE06_unless_they_name_another_method": ["In the search for starts this pair at -2 lay above its separated parts at every Fermi level, so there it isn't bound, and would last only while they can't move.", "In r²SCAN the level lies outside the gap, so one of the two charges would give up its carrier to a band."]}, "run_times": ["HSE06 relaxation and search for lower electronic states in our DFT code, 3 runs (160 atoms): 31 to 39 s each on one H100.", "HSE06 in our DFT code: both charges' relaxations, the points of both curves, and the searches for lower electronic states (160 atoms): 210 s on one H100.", "HSE06 relaxation of the perfect supercell, and band edges in the primitive cell, in our DFT code (160 atoms): 16 s on one H200.", "HSE06 electron–phonon couplings with the band edges in our DFT code (160 atoms): 122 s on one H100.", "DD-r²SCAN in our DFT code: both charges' relaxations, the points of both curves, and the searches for lower electronic states (160 atoms): 246 s on one H100.", "DD-r²SCAN relaxation of the perfect supercell, and band edges in the primitive cell, in our DFT code (160 atoms): 17 s on one H200.", "HISS in our DFT code: both charges' relaxations, the points of both curves, and the searches for lower electronic states (160 atoms): 245 s on one H100.", "HISS relaxation of the perfect supercell, and band edges in the primitive cell, in our DFT code (160 atoms): 34 s on one H200.", "r²SCAN in our DFT code: both charges' relaxations, the points of both curves, and the searches for lower electronic states (160 atoms): 729 s on 32 vCPUs (Intel Xeon 6975P-C).", "r²SCAN relaxation of the perfect supercell, and band edges in the primitive cell, in our DFT code (160 atoms): 12 s on one H200."]}